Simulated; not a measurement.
{"formula": "V4W4Cr", "space_group": "I4/mmm", "property": "relaxed structure and formation energy", "method": {"name": "r²SCAN", "program": "dft", "known_error": "On alloys and other crystals with few anions or none in our tests, it missed measured formation enthalpies by 0.05 eV per atom and volumes by 1.5% on average. Its competing phases and elements may have used any of our builds. Put on one zero, their energies agreed within 0.13 meV per atom in nine of ten, but about one magnetic run in fifty ended in another state."}, "notes": ["A learned potential took the relaxation's first steps, and DFT finished it. No distortion of lower symmetry was looked for, except any that an order of spins or orbitals brings, so the crystal may be unstable against one.", "The values with spin–orbit coupling rest on a further run, with no atom moved. All the others leave it out.", "The hull is built from a list of measured and predicted phases of these elements, in the same method. Most of those were relaxed by a learned potential and then loosely by DFT, which in a few left the potential's cell as it was.", "In our tests the cohesive energies of 22 transition metals missed by 0.4 eV per atom on average, and a compound carries its elements' errors in proportion.", "The states at the Fermi level are averaged over about 0.1 eV.", "The formation energy is relative to bcc V, bcc W and antiferromagnetic bcc Cr.", "Our list of phases has no other structure of this formula, so none was compared.", "r²SCAN puts the magnetic metals Cr, Fe and Co too low in energy beside many of their compounds, so one that has been made can seem unstable, most of all where that element is among its competing phases. In our tests, the formation energies of CoSb, Co₂P, Zr₂Co, HfCo₂, FeGe, FeSi and Cr₃Si lay about 0.1 to 0.2 eV per atom above measured ones, but those of Pt's alloys with Cr or Fe (CrPt₃, FePt, FePt₃ and Fe₃Pt) lay about as far below."], "structure": {"cell": {"a": 9.14, "c": 3.053}, "sites": [["V", "8i", 0.3359, 0, 0], ["W", "8h", 0.3357, 0.3357, 0], ["Cr", "2a", 0, 0, 0]], "relaxed_in": "r²SCAN", "before_relaxation": {"source": "a calculated one from the Alexandria database", "space_group": "I4/mmm", "cell": {"a": 9.204, "c": 3.067}, "sites": [["V", "8i", 0.3356, 0, 0], ["W", "8h", 0.3357, 0.3357, 0], ["Cr", "2a", 0, 0, 0]]}}, "values": {"formation_energy_eV_per_atom": -0.022, "energy_above_hull_meV_per_atom": 52, "cohesive_energy_eV_per_atom": 6.03, "band_gap_eV": 0.0, "states_at_fermi_level_per_eV_per_atom": 0.79, "unenhanced_sommerfeld_coefficient_mJ_per_K2_per_mol_of_atoms": 1.87, "density_g_per_cm3": 12.9, "volume_Å3_per_atom": 14.17, "magnetic_order": "none", "formation_energy_with_spin_orbit_eV_per_atom": -0.013, "band_gap_with_spin_orbit_eV": 0.0, "states_at_fermi_level_with_spin_orbit_per_eV_per_atom": 0.79, "dimensions_of_bonding": 3, "is_polar": false, "nearest_neighbours_Å": {"V–V": 2.61, "W–Cr": 2.62}, "neighbours": {"V": "7 V (4 at 2.61, 1 at 3.00 and 2 at 3.05 Å), 6 W (4 at 2.65 and 2 at 3.07 Å) and 1 Cr at 3.07 Å", "W": "2 Cr at 2.62 Å, 6 V (4 at 2.65 and 2 at 3.07 Å) and 6 W (2 at 2.69, 2 at 3.00 and 2 at 3.05 Å)", "Cr": "8 W at 2.62 Å, 2 Cr at 3.05 Å and 4 V at 3.07 Å"}, "lowest_mixture_of_other_formulas": [{"formula": "VW", "space_group": "Imma", "share_of_atoms": 0.889, "formation_energy_eV_per_atom": -0.083, "structure_is_from": "OQMD"}, {"formula": "Cr", "share_of_atoms": 0.111}], "energy_above_that_mixture_meV_per_atom": 52}, "notes_on_the_results": {"notes": ["No lower state came from starting with parallel or opposed spins. The first, coarse run had moments, which died in the relaxation."]}, "run_times": {"relaxation_and_ground_state": ["The learned potential PET-OMat, first guess at the structure, which DFT may not use (9 atoms): 8 s on 4 vCPUs (AMD EPYC).", "r²SCAN single point, 17 runs: from 9 s (9 atoms, 81 k-points, spin-polarised) to 43 s (18 atoms, 160 k-points, spin-polarised, light settings) on 4 vCPUs (AMD EPYC), summing to 7.0 min.", "r²SCAN single point, 10 runs (spin-polarised, light settings): from 15 s to 80 s (both of those: 18 atoms, 160 k-points) on 16 vCPUs (AMD EPYC), summing to 6.7 min.", "r²SCAN relaxation, 2 runs (9 atoms, 375 k-points, spin-polarised): 13 s (5 steps) and 13 s (6 steps) on 16 vCPUs (AMD EPYC).", "r²SCAN single point with band energies (9 atoms, 375 k-points, bands at 176 k-points): 7 s on 16 vCPUs (AMD EPYC).", "r²SCAN single point with density of states (9 atoms, 192 k-points, 1,536-point k-mesh for the density of states): 18 s on 4 vCPUs (AMD EPYC).", "r²SCAN+SOC single point with density of states (9 atoms, 192 k-points, 1,536-point k-mesh for the density of states): 21 s on 16 vCPUs (AMD EPYC).", "Together these used 2.5 vCPU-hours."]}}